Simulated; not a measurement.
{"formula": "Li3Fe2Cl8", "space_group": "C2/m", "property": "a calculation that gave no result", "of": {"calculation": "a sum over the Fermi surface"}, "method": {"name": "a sum over the Fermi surface, for the crystal as relaxed in r²SCAN+U (U = 2.5 eV on Fe)", "program": "dft"}, "notes": ["The remaining notes are on the crystal's structure and ground state.", "r²SCAN+U can choose the wrong magnetic order, or give one to a crystal that really has none."], "caution": "The crystal's structure or ground state is in some doubt; see the notes after the results.", "structure": {"cell": {"a": 12.599, "b": 7.419, "c": 6.398, "beta": 110.66}, "sites": [["Li", "2a", 0, 0, 0], ["Li", "4h", 0, 0.264, 0.5], ["Fe", "4i", 0.3168, 0, 0.8697], ["Cl", "4i", 0.1208, 0, 0.7447], ["Cl", "4i", 0.3735, 0, 0.2478], ["Cl", "8j", 0.1213, 0.2496, 0.253]], "relaxed_in": "r²SCAN+U (U = 2.5 eV on Fe)", "starting_structure": "a calculated one from the Alexandria database"}, "ground_state": {"method": "r²SCAN+U", "program": "dft", "energy_above_hull_meV_per_atom": 58, "magnetic_order": "ferromagnetic", "kind_of_order_is_decided_in_this_method": false}, "notes_on_the_results": {"notes": ["The sums over the Fermi surface didn't settle. Its pockets are too small for the densest k-meshes that were used.", "The remaining notes are on the crystal's structure and ground state.", "The magnetic order is undecided, since the lowest states are too close to rank with confidence.", "The crystal comes out as a metal with its U, which suits insulators: a U favours moments, and an order of charges or orbitals that would open a gap can be missed."]}, "run_times": {"this_calculation": ["r²SCAN+U single point with band energies, 34 runs (13 atoms, 384 k-points, spin-polarised): from 31 s (bands at 670 k-points) to 2.1 min (bands at 669 k-points) on 16 vCPUs, summing to 39 min.", "BoltzTraP2, band interpolation and Boltzmann transport, 4 runs (13 atoms, 2 bands): from 2 s (84 irreducible k-points) to 8 s (1,549 irreducible k-points) on 4 vCPUs (AMD EPYC), summing to 14 s.", "BoltzTraP2, band interpolation and Boltzmann transport, 2 runs (13 atoms, 2 bands): 48 s (4,577 irreducible k-points) and 9.8 min (14,061 irreducible k-points) on 32 vCPUs.", "Together these used 16 vCPU-hours."]}}